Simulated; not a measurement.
{"formula": "Y3Fe4Ge4", "space_group": "C2/m", "property": "altermagnetism and spin splitting", "method": {"name": "r²SCAN", "program": "dft", "known_error": "Its classing of a given order agreed with a second analysis for all 137 antiferromagnets in our tests, so it is as sure as the calculated order and structure."}, "notes": ["In the calculated order, spins are parallel out to 2.42 Å, and opposed in half of the Fe1–Fe1 pairs at 2.93 Å and in half of the Fe2–Fe2 pairs at 3.31 Å. An element's sites are numbered as they come in the structure. The real crystal's pattern can be another.", "The remaining notes are on the crystal's structure and ground state.", "r²SCAN puts the magnetic metals Cr, Fe and Co too low in energy beside many of their compounds, so one that has been made can seem unstable, most of all where that element is among its competing phases.", "r²SCAN can give a metal moments that are too large, or that the real one lacks, and can choose the wrong order."], "caution": "The crystal's structure or ground state is in some doubt; see the notes after the results.", "values": {"is_altermagnet": false, "largest_spin_moment_within_a_sphere_μB": 2.77}, "structure": {"cell": {"a": 15.116, "b": 4.215, "c": 6.821, "beta": 116}, "sites": [["Y", "2a", 0, 0, 0], ["Y", "4i", 0.1272, 0, 0.6073], ["Fe", "4i", 0.3185, 0, 0.0061], ["Fe", "4i", 0.3338, 0, 0.667], ["Ge", "4i", 0.2221, 0, 0.2348], ["Ge", "4i", 0.4945, 0, 0.2996]], "relaxed_in": "r²SCAN", "starting_structure": "a calculated one from the Alexandria database"}, "ground_state": {"method": "r²SCAN", "program": "dft", "energy_above_hull_meV_per_atom": 52, "magnetic_order": "antiferromagnetic"}, "notes_on_the_results": {"notes": ["It isn't an altermagnet, since a translation takes one spin's atoms to the other's, which makes the two spins' bands the same at every k-point. None of the orders that were searched is one.", "The remaining notes are on the crystal's structure and ground state.", "In its magnetic order, a distortion strains the crystal by up to 0.3% and shifts atoms by up to 0.05 Å, which is averaged out in the structure that is given."]}}